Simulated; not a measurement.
{"formula": "Sr6AsP2Cl3", "space_group": "C2/m", "property": "relaxed structure and formation energy", "method": {"name": "r²SCAN+rVV10", "program": "dft"}, "notes": ["A learned potential took the relaxation's first steps, and DFT finished it. No distortion of lower symmetry was looked for, except any that an order of spins or orbitals brings, so the crystal may be unstable against one.", "The hull is built from a list of measured and predicted phases of these elements, in the same method. Most of those were relaxed by a learned potential and then loosely by DFT, which in a few left the potential's cell as it was.", "A label such as Sr1 counts that element's sites, in the structure's order.", "Our list of phases has no other structure of this formula, so none was compared.", "The gap in r²SCAN+rVV10 is typically 20 to 30% too narrow, by our tests."], "values": {"formation_energy_eV_per_atom": -1.982, "energy_above_hull_meV_per_atom": 16, "cohesive_energy_eV_per_atom": 4.13, "band_gap_eV": 1.64, "gap_is_direct": false, "least_direct_gap_eV": 1.78, "density_g_per_cm3": 3.56, "volume_Å3_per_atom": 29.88, "magnetic_order": "none", "dimensions_of_bonding": 3, "is_polar": false, "nearest_neighbours_Å": {"Sr–P": 2.98, "Sr–As": 3.03, "Sr–Cl": 3.18}, "neighbours": {"Sr1": "2 P at 2.99 Å, 1 As at 3.03 Å and 3 Cl (1 at 3.18 and 2 at 3.24 Å) [SrP₂AsCl₃ octahedron, angles 87 to 96°]", "Sr2": "2 P at 2.98 and 2.99 Å, 1 As at 3.03 Å and 3 Cl (1 at 3.18 and 2 at 3.23 Å) [SrP₂AsCl₃ octahedron, angles 87 to 96°]", "As": "6 Sr at 3.03 Å", "P": "6 Sr (2 at 2.98 and 4 at 2.99 Å)", "Cl1": "6 Sr (2 at 3.18 and 4 at 3.23 Å)", "Cl2": "6 Sr (2 at 3.18, 2 at 3.23 and 2 at 3.24 Å)"}, "shortest_distances_of_other_pairs_Å": {"Sr–Sr": 3.99}, "lowest_mixture_of_other_formulas": [{"formula": "Sr2PCl", "space_group": "I4_1/amd", "share_of_atoms": 0.667, "formation_energy_eV_per_atom": -1.99, "structure_is_from": "our own calculations"}, {"formula": "Sr2AsCl", "space_group": "I4_1/amd", "share_of_atoms": 0.333, "formation_energy_eV_per_atom": -2.015, "structure_is_from": "our own calculations"}], "energy_above_that_mixture_meV_per_atom": 16}, "structure": {"cell": {"a": 7.686, "b": 13.312, "c": 7.463, "beta": 110.07}, "sites": [["Sr", "4i", 0.2635, 0, 0.7767], ["Sr", "8j", 0.2431, 0.1689, 0.2225], ["As", "2a", 0, 0, 0], ["P", "4g", 0, 0.3334, 0], ["Cl", "2d", 0, 0.5, 0.5], ["Cl", "4h", 0, 0.1676, 0.5]], "relaxed_in": "r²SCAN+rVV10", "before_relaxation": {"source": "a calculated one from the Alexandria database", "space_group": "C2/m", "cell": {"a": 7.735, "b": 13.402, "c": 7.647, "beta": 109.68}, "sites": [["Sr", "4i", 0.2662, 0, 0.7812], ["Sr", "8j", 0.242, 0.1695, 0.2181], ["As", "2a", 0, 0, 0], ["P", "4g", 0, 0.3335, 0], ["Cl", "2d", 0, 0.5, 0.5], ["Cl", "4h", 0, 0.1684, 0.5]]}}, "notes_on_the_results": {"notes": ["Through its 1 As, 2 P and 3 Cl, each Sr shares edges with 12 Sr, and corners with 6 Sr (Sr–P/As/Cl–Sr 179 to 180°).", "The formation energy is relative to fcc Sr (ferromagnetic in r²SCAN+rVV10, unlike the real metal; the moments lower that metal by about 8 meV per Sr atom), grey As, black P (measured enthalpies usually start from red P or else from white P, which lies higher) and Cl₂ molecules.", "No moments survive from a start with parallel spins.", "The band gap is indirect, from Γ to the zone-boundary point k = (0.5, 0.5, −0.5). The least direct gap lies at the zone-boundary point k = (0.5, 0.5, −0.5). Here k is in the reciprocal axes of the conventional cell."], "on_the_method": {"known_error": "On compounds with a large volume per atom in our tests, it missed measured formation enthalpies by 0.06 eV per atom and volumes by 1.7% on average. Its competing phases and elements may have used any of our builds. Put on one zero, their energies agreed within 0.13 meV per atom in nine of ten, but about one magnetic run in fifty ended in another state."}}, "run_times": {"relaxation_and_ground_state": ["The learned potential PET-MAD, first guess at the structure, which DFT may not use (12 atoms): 14 s on 4 vCPUs (Intel Xeon).", "r²SCAN+rVV10 single point (12 atoms, 3×3×3 k-mesh, spin-polarised): 8 s on 4 vCPUs (AMD EPYC).", "r²SCAN+rVV10 single point (12 atoms, 5×5×5 k-mesh): 9 s on 16 vCPUs (Intel Xeon).", "r²SCAN+rVV10 relaxation (12 atoms, 3×3×3 k-mesh, 5 steps): 8 s on 16 vCPUs (Intel Xeon).", "r²SCAN+rVV10 single point with band energies (12 atoms, 3×3×3 k-mesh, bands at 77 k-points): 16 s on 16 vCPUs (Intel Xeon).", "r²SCAN+rVV10 single point with band energies (12 atoms, 3×3×3 k-mesh, bands at 18 k-points): 9 s on 4 vCPUs (Intel Xeon).", "Together these used 11 vCPU-minutes."]}}